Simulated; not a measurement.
{"formula": "Bi4As2Se3", "space_group": "P-3m1", "property": "band gap under pressure", "method": {"name": "r²SCAN+rVV10, from cells of slightly less and more volume with the shape and atoms relaxed, at 0 K", "program": "dft", "known_error": "In our tests of r²SCAN on nine mostly stiff crystals without moments, the gap's dE/d ln V was on average 1.0 eV from the measured one and its dE/dP 7 meV per GPa, though a soft crystal's error per GPa can be many times that."}, "notes": ["Its molecules, chains or layers are only weakly bound to one another, so the modulus, and any slope per GPa, is rough.", "The remaining notes are on the crystal's structure and ground state.", "Without spin–orbit coupling, the gap in r²SCAN+rVV10 of a compound of Pb, Bi or Po can be far wider than the real one, as it is in PbTe and Bi₂Te₃.", "With spin–orbit coupling a gap in r²SCAN+rVV10 is usually too narrow, so it needn't be nearer the real one than the gap without."], "caution": "Some of these results are doubtful; see the notes after them.", "structure": {"cell": {"a": 4.174, "c": 16.699}, "sites": [["Bi", "2c", 0, 0, 0.3271], ["Bi", "2d", "1/3", "2/3", 0.1155], ["As", "2d", "1/3", "2/3", 0.7899], ["Se", "1a", 0, 0, 0], ["Se", "2d", "1/3", "2/3", 0.4187]], "relaxed_in": "r²SCAN+rVV10", "starting_structure": "a calculated one from the Alexandria database"}, "values": {"gap_slope_with_pressure_meV_per_GPa": -142, "gap_slope_with_log_volume_eV": 5.66, "least_direct_gap_slope_with_log_volume_eV": 5.66, "hydrostatic_bulk_modulus_GPa": 39.8}, "ground_state": {"method": "r²SCAN+rVV10", "program": "dft", "energy_above_hull_meV_per_atom": 30, "band_gap_eV": 0.49, "band_gap_with_spin_orbit_eV": 0.0, "magnetic_order": "none"}, "notes_on_the_results": {"notes": ["With 2% less and more volume (steps of 0.02 in ln V), and the shape and atoms relaxed, the pressure changes by +0.89 and −0.70 GPa, which is a bulk modulus of 39.8 GPa. Each 1% of volume changes a by 0.18% and c by 0.64%.", "The r²SCAN+rVV10 gap changes by −113 meV when squeezed and by +114 meV when stretched, so dE/d ln V is 5.66 eV and dE/dP is −142.0 meV per GPa.", "The gap stays direct, so the least direct gap has nearly the same slope.", "Spin–orbit coupling closes the gap in r²SCAN+rVV10, so these values, which leave it out, may be far off."]}, "run_times": {"this_property": ["r²SCAN+rVV10 relaxation in a fixed cell, 5 runs (9 atoms, 225 k-points): from 8 s (1 step) to 16 s (5 steps) on 16 vCPUs (AMD EPYC), summing to 65 s.", "r²SCAN+rVV10 single point with band energies, 3 runs (9 atoms, 144 k-points, bands at 26 k-points): 9 to 10 s each on 4 vCPUs (AMD EPYC), summing to 28 s.", "Together these used 19 vCPU-minutes."]}}